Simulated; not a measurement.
{"formula": "C4H14MoN2S4", "space_group": "P-1", "property": "orbital make-up of the electronic states", "method": {"name": "r²SCAN+rVV10, with Löwdin's projections of the states", "program": "our DFT code", "known_error": "In our tests on 61 crystals, our DFT code and VASP agreed within 0.05 eV on a centre and 1 point on a share nine times in ten, but another choice of orbitals often changes a share by 10 to 60% of itself, and typically moves a centre by 0.1 eV, or by 0.3 for an early metal's d and 0.7 for a metal's p."}, "notes": ["Our DFT code projects the states on free atoms' orbitals, made orthogonal by Löwdin's method, and our own script averages over energy, so counts and shares are approximate.", "A shell's centre is the mean energy of the middle 80% of its filled states, over all its element's atoms, and its marks are the means around their 10% and 90% points. Its count includes its share of the bonds, so a formally empty shell has one too.", "Energies are from the valence-band top, and states are counted down to −12 eV. A shell may have gaps between its marks, so its centre is a mean and needn't be a level. Weight in a distant band can pull a mark far out, and the centre too.", "The shares of the highest filled and the lowest empty state are means over any states that are degenerate with them. Those within 0.3 eV can differ, since a flatter band nearby can outweigh that state.", "The rest of the states lies in shells that aren't named, such as most elements' outer s, or in no orbital, as between the atoms. Most metals' empty p shells aren't projected on, so their neighbours' counts and shares take in part of that weight.", "The remaining notes are on the crystal's structure and ground state.", "In a crystal of molecules, the gap in r²SCAN+rVV10 was typically 35 to 45% narrower than by G₀W₀ in our tests."], "caution": "Some of these results are doubtful; see the notes after them.", "values": {"filled_shells": {"N 2p": {"electrons_per_atom": 3.9, "centre_eV": -8.15, "lower_mark_eV": -10.0, "upper_mark_eV": -4.9}, "H 1s": {"electrons_per_atom": 0.6, "centre_eV": -6.43, "lower_mark_eV": -10.6, "upper_mark_eV": -3.3}, "Mo 4d": {"electrons_per_atom": 4.9, "centre_eV": -2.71, "lower_mark_eV": -7.5, "upper_mark_eV": -2.4}, "C 2p": {"electrons_per_atom": 3.0, "centre_eV": -5.43, "lower_mark_eV": -9.3, "upper_mark_eV": -3.3}, "S 3p": {"electrons_per_atom": 4.6, "centre_eV": -1.45, "lower_mark_eV": -2.8, "upper_mark_eV": -0.2}}, "shares_within_0.3_eV_of_the_valence_band_top_percent": {"S 3p": 96, "N 2p": 1, "H 1s": 1, "C 2p": 1, "the rest": 1}, "shares_within_0.3_eV_of_the_conduction_band_bottom_percent": {"Mo 4d": 51, "S 3p": 41, "H 1s": 3, "N 2p": 1, "C 2p": 1, "the rest": 5}, "shares_of_the_highest_filled_state_percent": {"S 3p": 96, "C 2p": 1, "N 2p": 1, "H 1s": 1, "the rest": 1}, "shares_of_the_lowest_empty_state_percent": {"Mo 4d": 51, "S 3p": 36, "H 1s": 4, "C 2p": 1, "the rest": 7}}, "structure": {"cell": {"a": 7.127, "b": 8.16, "c": 10.324, "alpha": 78.94, "beta": 81.97, "gamma": 83.27}, "sites": [["N", "2i", 0.221, 0.2186, 0.073], ["N", "2i", 0.2335, 0.758, 0.4495], ["H", "2i", 0.0932, 0.1983, 0.1329], ["H", "2i", 0.0959, 0.8098, 0.4387], ["H", "2i", 0.1674, 0.5114, 0.5226], ["H", "2i", 0.1719, 0.4772, 0.0723], ["H", "2i", 0.1961, 0.5706, 0.3469], ["H", "2i", 0.1968, 0.2161, 0.9774], ["H", "2i", 0.2585, 0.7743, 0.5423], ["H", "2i", 0.3201, 0.3631, 0.1899], ["H", "2i", 0.3199, 0.1189, 0.1003], ["H", "2i", 0.3246, 0.825, 0.3769], ["H", "2i", 0.4251, 0.6846, 0.9963], ["H", "2i", 0.4524, 0.4158, 0.6451], ["H", "2i", 0.4282, 0.4345, 0.8883], ["H", "2i", 0.469, 0.3826, 0.4068], ["Mo", "2i", 0.2231, 0.032, 0.7315], ["C", "2i", 0.2546, 0.5776, 0.4377], ["C", "2i", 0.289, 0.3789, 0.0873], ["C", "2i", 0.461, 0.5066, 0.4339], ["C", "2i", 0.4638, 0.4198, 0.99], ["S", "2i", 0.025, 0.8451, 0.1652], ["S", "2i", 0.1998, 0.7593, 0.767], ["S", "2i", 0.2356, 0.129, 0.5187], ["S", "2i", 0.4789, 0.0833, 0.808]], "relaxed_in": "r²SCAN+rVV10", "starting_structure": "a measured one from the Crystallography Open Database"}, "ground_state": {"method": "r²SCAN+rVV10", "program": "our DFT code", "energy_above_hull_meV_per_atom": 60, "magnetic_order": "none"}, "notes_on_the_results": {"notes": ["What a shell has below the lowest energy that is counted, as in the 2s bands of N, O and F, is left out, so its count can be short. That limit may run through a band here, so the marks and centres of N 2p and H 1s may depend on it."]}, "run_times": {"this_property": ["Our DFT code, r²SCAN+rVV10 single point with density of states (50 atoms, 48 k-points, 336-point k-mesh for the density of states): 88 s on 16 vCPUs (AMD EPYC)."]}}